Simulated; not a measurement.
{"formula": "In2CrTeO8", "space_group": "Cmmm", "property": "effective masses", "method": {"name": "r²SCAN without spin–orbit coupling or phonons, as the bare bands' conductivity masses, averaged over each edge's carriers at 300 K", "program": "The DFT code and BoltzTraP2 26.3.1", "known_error": "We have no test on magnets or on bands as narrow as its electrons' and holes', whose masses depend strongly on the functional, and whose real carriers often hop as small polarons."}, "notes": ["A carrier's mass is the harmonic mean over directions.", "The distance to the next band is the least at one k-point, among the states within 0.1 eV of the edge.", "The masses are averaged over magnetic domains.", "The moments are held in their order, which a real crystal may have lost at 300 K. Another order, even of nearly the same energy, can halve or double a heavy mass.", "Values are capped at 50 mₑ. A heavier mass is only rough, and the interpolation's noise can make it far too light.", "The remaining notes are on the crystal's structure and ground state.", "r²SCAN can choose the wrong magnetic order, or give one to a crystal that really has none."], "caution": "Some of these results are doubtful; see the notes after them.", "values": {"electron_mass_mₑ": 18, "electron_masses_by_direction_mₑ": {"along b": 12, "along a": 13, "along c": "over 50"}, "electron_density_of_states_mass_mₑ": 14, "effective_density_of_conduction_states_at_300_K_per_cm3": 1.3e+21, "distance_to_the_next_conduction_band_of_its_spin_eV": 0.91, "hole_mass_mₑ": 6.9, "hole_masses_by_direction_mₑ": {"along a": 4.7, "along b": 7.6, "along c": 10}, "hole_density_of_states_mass_mₑ": 6.2, "effective_density_of_valence_states_at_300_K_per_cm3": 3.8e+20, "distance_to_the_next_valence_band_of_its_spin_eV": 0.62}, "structure": {"cell": {"a": 6.569, "b": 6.861, "c": 6.245}, "sites": [["In", "4k", 0, 0, 0.2448], ["Cr", "2b", 0.5, 0, 0], ["Te", "2c", 0.5, 0, 0.5], ["O", "4g", 0.2216, 0, 0], ["O", "4h", 0.2103, 0, 0.5], ["O", "8n", 0, 0.3207, 0.2566]], "relaxed_in": "r²SCAN", "starting_structure": "a calculated one from the Alexandria database"}, "ground_state": {"method": "r²SCAN", "program": "dft", "energy_above_hull_meV_per_atom": 92, "magnetic_order": "antiferromagnetic"}, "notes_on_the_results": {"notes": ["Electrons: 11.5 mₑ along b, 12.9 along a and 710 along c, with a harmonic mean of 18.0. Their density-of-states mass, with all bands and valleys, is 13.8 mₑ. At the edge's own wavevector, the next band of its spin lies 1.45 eV higher. Among the states within 0.1 eV of the edge, that vertical distance falls to about 0.91 eV.", "The gap of these bands, 0.69 eV, is well under HSE06's, 2.46, but HSE06 can overstate the gaps of such compounds, so either may be the nearer.", "The magnetic cell is twice as large as the crystal's primitive cell. That folds the bands, so the next band can be the same one, brought from another wavevector.", "The remaining notes are on the crystal's structure and ground state.", "Without a U, the gap in r²SCAN of a compound with moments on an open d shell can be several times too narrow."]}, "run_times": {"this_property": ["r²SCAN single point with band energies, 4 runs (24 atoms, 128 k-points, spin-polarised): from 24 s (bands at 65 k-points) to 63 s (bands at 320 k-points) on 16 vCPUs (AMD EPYC), summing to 2.8 min.", "BoltzTraP2, band interpolation and Boltzmann transport (24 atoms, 4 bands, 204 irreducible k-points): 3 s on 4 vCPUs (Intel Xeon).", "Together these used 45 vCPU-minutes."]}}